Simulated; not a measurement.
{"formula": "KPrSiS4", "space_group": "P2_1", "property": "surface energy and band edges", "of": {"face": "(0 1 1)", "terminations": ["half a plane of K, with S at 1.67 Å beneath it as cut", "half a plane of K, with 2 S at 0.22 Å beneath it as cut"]}, "method": {"name": "r²SCAN+rVV10 on a slab", "program": "our DFT code"}, "notes": ["The cut leaves half of one plane on each side, and a face that ends in a whole plane can have very different values.", "The slab's two sides differ, so its energy and stress are their means, and any pair of numbers is in the order of the terminations.", "The slab is bare and stoichiometric. A learned potential (PET-OMat) chose its cut.", "The remaining notes are on the crystal's structure and ground state.", "Pr is calculated as trivalent, with its 4f electrons held in the core, so their moment and levels are left out. Its PAW file is pslibrary's, regenerated with an added f projector that was set by agreement with VASP.", "The gap in r²SCAN+rVV10 is usually too narrow, but the 4f levels that are left out, above all Pr's and Tb's, can really lie inside a wide gap, and make the real one narrower still."], "caution": "Some of these results are doubtful; see the notes after them.", "structure": {"cell": {"a": 6.523, "b": 6.617, "c": 8.574, "beta": 107.72}, "sites": [["K", "2a", 0.2223, 0, 0.4324], ["Pr", "2a", 0.2706, 0.0132, 0.9487], ["Si", "2a", 0.2864, 0.4885, 0.1879], ["S", "2a", 0.0917, 0.4878, 0.3423], ["S", "2a", 0.1018, 0.456, 0.9367], ["S", "2a", 0.4834, 0.7506, 0.2221], ["S", "2a", 0.4847, 0.75, 0.7655]], "relaxed_in": "r²SCAN+rVV10", "starting_structure": "a calculated one from the Open Quantum Materials Database", "slab": {"atoms": 84, "thickness_A": 15.4, "surface_cell": {"a": 10.83, "b": 13.05, "gamma": 103.9}}}, "values": {"mean_surface_energy_J_per_m2": null, "ionisation_energy_eV": null, "electron_affinity_eV": null}, "ground_state": {"method": "r²SCAN+rVV10", "program": "our DFT code", "energy_above_hull_meV_per_atom": 0, "magnetic_order_without_4f_moments": "none"}, "notes_on_the_results": {"notes": ["As cut, the slab has an electric field inside, from a polar cut or from charge that passes between its sides, and it wasn't relaxed. Another termination of this face needn't have one. Such a field tilts a slab's levels, and makes its energy depend on its thickness. So its figures are unreliable, and none is given as a value.", "The cut breaks 10.2 K–S (3.22 to 3.52 Å) and 4.4 Pr–S (2.91 to 3.12 Å) bonds per nm², besides 1.5 Pr–S (3.84 Å) contacts, for the two new faces together."], "on_the_method": {"known_error": "None applies, since it gives no value."}}, "run_times": {"this_property": ["The learned potential PET-OMat, first guess at the structure, which DFT may not use (14 atoms): 11 s on 4 vCPUs (AMD EPYC).", "The learned potential PET-OMat, screening and relaxations of candidate slabs, 4 runs (at most 128 atoms): from 42 s (1 face) to 6.3 min (13 faces) on 16 vCPUs, summing to 11 min.", "Our DFT code, r²SCAN+rVV10 relaxation in a fixed cell, 6 runs (cell with vacuum): from 18 s (42 atoms, 9 k-points, 2 steps) to 88 s (112 atoms, 3 k-points, 6 steps) on 16 vCPUs (AMD EPYC), summing to 3.8 min.", "Our DFT code, r²SCAN+rVV10 single point, 10 runs: from 10 s (28 atoms, 20 k-points) to 62 s (112 atoms, 4 k-points, cell with vacuum) on 16 vCPUs (AMD EPYC), summing to 4.8 min.", "Our DFT code, r²SCAN+rVV10 single point, 6 runs: from 10 s (14 atoms, 48 k-points) to 27 s (28 atoms, 4 k-points, cell with vacuum) on 4 vCPUs (AMD EPYC), summing to 1.7 min.", "Our DFT code, r²SCAN+rVV10 single point with band energies, 3 runs (cell with vacuum): from 34 s (42 atoms, 12 k-points, bands at 14 k-points) to 3.0 min (112 atoms, 4 k-points, bands at 10 k-points) on 16 vCPUs (AMD EPYC), summing to 4.2 min.", "Our DFT code, r²SCAN+rVV10 single point with band energies (14 atoms, 24 k-points, bands at 1 k-point): 8 s on 4 vCPUs (AMD EPYC).", "Our DFT code, HSE06 single point with band energies (14 atoms, 24 k-points, bands at 3 k-points): 2.2 min on 16 vCPUs (AMD EPYC).", "Our DFT code, HSE06 single point, 2 runs (28 atoms, 4 k-points, cell with vacuum): 7.9 to 9.3 min each on 16 vCPUs (AMD EPYC).", "Our DFT code, HSE06 single point (70 atoms, 2 k-points, cell with vacuum): 39 min on 32 vCPUs (AMD EPYC).", "Together these used 32 vCPU-hours.", "These runs were for 5 cuts of its faces together."]}}